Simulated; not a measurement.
{"formula": "K2Ac2NpS6", "space_group": "C2/m", "property": "Mössbauer parameters", "of": {"nucleus": "237Np"}, "method": {"name": "r²SCAN+rVV10", "program": "dft", "known_error": "In our tests its isomer shifts missed 6 measured ones by 6 mm/s on average, of a range of 92."}, "notes": ["The parameters are for atoms at rest. They are calculated with harder PAW data than usual. Velocities are for the γ ray of 59.54 keV. The coupling is eQVzz, for the ground level's tabulated quadrupole moment Q of +3886 mb (Stone, IAEA, INDC(NDS)-0833, 2021).", "The isomer shift is against NpAl₂, from the density at the nucleus by a straight line that is fitted to the measured shifts of 6 sites. So few sites, of which only one is in a metal, make the known error itself unsure. The one of Np(VI) was missed by 16 mm/s when it was left out of the fit. We haven't compared this nucleus's calculated couplings with measured ones.", "Spin–orbit coupling is left out, which can move the gradients at and beside Np. In our tests it moved some heavy elements' by next to nothing, and Bi's in Bi₂Se₃ by over half.", "The gradients are those of the magnetic state, whose order, uneven filling of the orbitals or slight distortion can give a site a gradient or an asymmetry that the structure's symmetry forbids.", "The remaining notes are on the crystal's structure and ground state.", "A partly filled 5f shell has several states in r²SCAN, and a calculation can end in one that is up to 0.1 eV per atom above the lowest, with another gap and another ranking of the magnetic orders.", "The ground state's moments on neptunium are the spins alone, without the orbital moments that spin–orbit coupling brings. The real moments on neptunium, and their order, may be quite different, or they may vanish.", "r²SCAN puts the filled 5f levels of neptunium too high and the empty ones too low, so the real gap may be much wider than r²SCAN's.", "With spin–orbit coupling a gap in r²SCAN+rVV10 is usually too narrow, so it needn't be nearer the real one than the gap without.", "r²SCAN+rVV10 can choose the wrong magnetic order, or give one to a crystal that really has none."], "caution": "The crystal's structure or ground state is in some doubt; see the notes after the results.", "structure": {"cell": {"a": 7.508, "b": 12.766, "c": 7.692, "beta": 108.73}, "sites": [["K", "4g", 0, 0.1699, 0], ["Ac", "4h", 0, 0.3353, 0.5], ["Np", "2c", 0, 0, 0.5], ["S", "4i", 0.2318, 0, 0.2943], ["S", "8j", 0.221, 0.1564, 0.7049]], "relaxed_in": "r²SCAN+rVV10", "starting_structure": "a calculated one from the Alexandria database"}, "values": {"sites": {"Np": {"isomer_shift_mm_per_s": -3, "quadrupole_coupling_mm_per_s": null}}}, "ground_state": {"method": "r²SCAN+rVV10", "program": "dft", "energy_above_hull_meV_per_atom": 85, "magnetic_order": "ferromagnetic", "kind_of_order_is_decided_in_this_method": false}, "notes_on_the_results": {"notes": ["At Np the calculation gives a quadrupole coupling eQVzz of +25.09 mm/s, from Vzz = +12.8 at 68° to its shortest bond (to S) and η = 0.53, with Vzz in 10²¹ V/m².", "No quadrupole coupling is given as a value, since the f shell may be partly filled, and this calculation can't be relied on for which of its orbitals are filled.", "No hyperfine field is given, since at Np it usually comes mostly from the 5f electrons' orbital moment, which needs spin–orbit coupling.", "The remaining notes are on the crystal's structure and ground state.", "The magnetic order is undecided, since the lowest states are too close to rank with confidence. The spins lie 7.4 Å or more apart and hardly couple, so they would be paramagnetic at all but the lowest temperatures.", "The gap depends on the order: in r²SCAN+rVV10 and on the same k-points, another state, with opposed spins and no net moment, has a gap that is 0.12 eV wider."]}, "run_times": {"this_property": ["r²SCAN+rVV10 single point with electric field gradients (11 atoms, 150 k-points, spin-polarised, 800 eV cutoff): 2.4 min on 16 vCPUs (AMD EPYC)."]}}